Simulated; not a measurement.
{"formula": "BiMgO2F", "space_group": "P4mm", "property": "refractive index and optical absorption", "method": {"name": "r²SCAN by independent particles, moved to HSE06's gap, without excitons, local fields, phonons or spin–orbit coupling", "program": "dft", "known_error": "In our tests on 54 crystals with direct gaps over 1.2 eV, it missed the refractive index measured below the gap by 3% on average, while Abbe numbers were about a quarter too high, and absorption near the edge was often only half the measured."}, "notes": ["Local fields would lower the index and the absorption most for light polarised perpendicular to its layers. In our tests on four layered semiconductors, that index less the one within the layers was 0.2 to 0.6 too high, so a large birefringence may be half the real one, and a small one many times too small or of the wrong sign.", "The onsets share the error of HSE06's gap. In our tests on 56 compounds of Tl, Pb or Bi, HSE06 without spin–orbit coupling missed the measured gap by 0.5 eV on average, and was usually too wide.", "Coordinates of k are in the reciprocal axes of the conventional cell.", "The remaining notes are on the crystal's structure and ground state.", "With spin–orbit coupling a gap in r²SCAN is usually too narrow, so it needn't be nearer the real one than the gap without."], "caution": "Some of these results are doubtful; see the notes after them.", "values": {"refractive_index_at_long_wavelengths": 1.94, "electronic_permittivity": 3.76, "refractive_index_at_589_nm": 1.99, "refractive_index_at_589_nm_by_polarisation": {"across c": 2.03, "along c": 1.9}, "birefringence_at_long_wavelengths": 0.119, "birefringence_at_589_nm": 0.129, "abbe_number": 25, "onset_of_direct_absorption_at_1_per_μm_eV": 3.98, "onset_above_band_gap_eV": 0.55, "onset_of_direct_absorption_at_10_per_μm_eV": 4.74, "direct_absorption_at_589_nm_per_μm": 0, "efficiency_of_an_ideal_solar_cell_0.5_μm_thick_by_direct_absorption_percent": 0.0}, "structure": {"cell": {"a": 3.836, "c": 4.833}, "sites": [["Bi", "1a", 0, 0, 0], ["Mg", "1b", 0.5, 0.5, 0.3704], ["O", "2c", 0.5, 0, 0.236], ["F", "1b", 0.5, 0.5, 0.7643]], "relaxed_in": "r²SCAN", "starting_structure": "a calculated one from the Open Quantum Materials Database"}, "ground_state": {"method": "r²SCAN", "program": "dft", "energy_above_hull_meV_per_atom": 2, "magnetic_order": "none"}, "notes_on_the_results": {"notes": ["Every transition is moved up by 0.77 eV, which makes the least direct gap 3.98 eV, as in HSE06. The band gap in HSE06 is 3.43 eV, and without phonons nothing is absorbed between the two.", "The transition across r²SCAN's least direct gap, at a point near k = (0.05, 0, 0.5), is allowed: its Kane energy 2|p|²/m is 1.81 eV, as a mean over polarisations (1.1 across c and 3.2 along c).", "Up to 11 eV, the mean ε₂, smoothed, has peaks of 4.4 at 6.4 eV and 8.7 at 8.3 eV.", "Spin–orbit coupling, which is left out, narrows the least direct gap by 0.38 eV, and may move the onsets by as much. A solar cell's efficiency could be far from this one.", "The remaining notes are on the crystal's structure and ground state.", "Without spin–orbit coupling, a wide gap in r²SCAN of an oxide of Bi is typically within about 10% of the measured edge of absorption."]}, "run_times": {"this_property": ["HSE06 single point with band energies (5 atoms, 180 k-points, bands at 4 k-points): 16 s on 16 vCPUs (AMD EPYC).", "r²SCAN single point with independent-particle optics, 2 runs (5 atoms, 200 k-points): 5 s (1 k-point for the optics, 9 empty bands) and 16 s (16 empty bands) on 4 vCPUs (AMD EPYC).", "Together these used 5.7 vCPU-minutes."]}}